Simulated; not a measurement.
{"formula": "Pb5Zr4TiO15", "space_group": "P1", "property": "surface energy and band edges", "of": {"face": "(0 1 4)", "terminations": ["2 Pb (out of 9 Pb), with Zr8Ti2O20 at 1.70 Å beneath it as cut", "7 Pb (out of 9 Pb), with PbO9 at 0.24 Å beneath it as cut"]}, "method": {"name": "r²SCAN on a slab", "program": "dft"}, "notes": ["The cut shares one plane's atoms unevenly between the two sides, and a face that ends in a whole plane can have very different values.", "The slab's two sides differ, so its energy and stress are their means, and any pair of numbers is in the order of the terminations.", "The slab is bare and stoichiometric. A learned potential (PET-OMat) chose its cut.", "The values leave out spin–orbit coupling.", "The remaining notes are on the crystal's structure and ground state.", "In a wide-gap oxide of Ti, V, Nb, Ta, Mo or W, the gap in r²SCAN is typically 0 to 15% below the measured edge of absorption, by our tests."], "caution": "Some of these results are doubtful; see the notes after them.", "structure": {"cell": {"a": 5.825, "b": 5.89, "c": 24.029, "alpha": 83.4, "beta": 90.34, "gamma": 59.96}, "sites": [["Pb", "1a", 0, 0, 0], ["Pb", "1a", 0.0568, 0.8181, 0.2904], ["Pb", "1a", 0.1704, 0.603, 0.5921], ["Pb", "1a", 0.2829, 0.4014, 0.898], ["Pb", "1a", 0.3825, 0.2033, 0.1925], ["Pb", "1a", 0.4654, 0.0055, 0.4911], ["Pb", "1a", 0.5763, 0.8034, 0.795], ["Pb", "1a", 0.6695, 0.6128, 0.0954], ["Pb", "1a", 0.7619, 0.404, 0.3856], ["Pb", "1a", 0.8738, 0.2029, 0.6939], ["Zr", "1a", 0.0475, 0.8492, 0.1472], ["Zr", "1a", 0.146, 0.6434, 0.4446], ["Zr", "1a", 0.252, 0.4439, 0.7493], ["Zr", "1a", 0.4387, 0.0493, 0.3431], ["Zr", "1a", 0.5507, 0.8425, 0.6476], ["Zr", "1a", 0.6589, 0.6446, 0.9517], ["Zr", "1a", 0.8461, 0.2439, 0.5459], ["Zr", "1a", 0.9531, 0.0431, 0.8506], ["Ti", "1a", 0.3514, 0.2534, 0.0488], ["Ti", "1a", 0.7457, 0.4535, 0.2441], ["O", "1a", 0.0075, 0.3999, 0.0098], ["O", "1a", 0.0494, 0.4025, 0.5046], ["O", "1a", 0.0565, 0.9001, 0.5018], ["O", "1a", 0.0794, 0.7062, 0.805], ["O", "1a", 0.1003, 0.2053, 0.2906], ["O", "1a", 0.1144, 0.1938, 0.7932], ["O", "1a", 0.1838, 0.0029, 0.6066], ["O", "1a", 0.2332, 0.0059, 0.1021], ["O", "1a", 0.236, 0.4917, 0.1025], ["O", "1a", 0.2819, 0.2985, 0.4009], ["O", "1a", 0.3147, 0.7889, 0.3877], ["O", "1a", 0.3374, 0.7839, 0.8954], ["O", "1a", 0.4074, 0.5973, 0.2025], ["O", "1a", 0.4556, 0.6014, 0.708], ["O", "1a", 0.4641, 0.0968, 0.7056], ["O", "1a", 0.4781, 0.9216, 0.0047], ["O", "1a", 0.5013, 0.4023, 0.0004], ["O", "1a", 0.5312, 0.3875, 0.4886], ["O", "1a", 0.5855, 0.2047, 0.8101], ["O", "1a", 0.6295, 0.2122, 0.2991], ["O", "1a", 0.6346, 0.6964, 0.2961], ["O", "1a", 0.6763, 0.5018, 0.603], ["O", "1a", 0.712, 0.9907, 0.5895], ["O", "1a", 0.707, 1.0014, 0.0952], ["O", "1a", 0.7881, 0.8005, 0.3994], ["O", "1a", 0.8536, 0.7967, 0.9083], ["O", "1a", 0.8512, 0.2954, 0.9095], ["O", "1a", 0.8807, 0.1157, 0.2015], ["O", "1a", 0.9049, 0.5947, 0.1955], ["O", "1a", 0.9396, 0.5856, 0.6906]], "relaxed_in": "r²SCAN", "starting_structure": "a calculated one from the Materials Project", "slab": {"atoms": 250, "thickness_A": 20.7, "surface_cell": {"a": 5.82, "b": 29.33, "gamma": 89.4}}}, "values": {"mean_surface_energy_J_per_m2": null, "ionisation_energy_eV": null, "electron_affinity_eV": null}, "ground_state": {"method": "r²SCAN", "program": "dft", "energy_above_hull_meV_per_atom": 35, "magnetic_order": "none"}, "notes_on_the_results": {"notes": ["As cut, the slab has an electric field inside, from a polar cut or from charge that passes between its sides, and it wasn't relaxed. Another termination of this face needn't have one. Such a field tilts a slab's levels, and makes its energy depend on its thickness. So its figures are unreliable, and none is given as a value.", "The cut breaks 15.2 Pb–O (2.42 to 2.81 Å), 4.7 Zr–O (2.17 to 2.25 Å) and 1.2 Ti–O (2.13 Å) bonds per nm², besides 4.1 Pb–O (2.84 to 3.09 Å) contacts, for the two new faces together."], "on_the_method": {"known_error": "None applies, since it gives no value."}}, "run_times": {"this_property": ["The learned potential PET-OMat, first guess at the structure, which DFT may not use (50 atoms): 18 s on 4 vCPUs (AMD EPYC).", "The learned potential PET-OMat, screening and relaxations of candidate slabs, 11 runs: from 11 s (at most 128 atoms) to 24 min (at most 200 atoms, 20 faces) on 16 vCPUs, summing to 54 min.", "r²SCAN single point, 24 runs: from 33 s (50 atoms, 24 k-points) to 17 min (100 atoms, 100 k-points, cell with vacuum) on 16 vCPUs, summing to 2.2 h.", "r²SCAN single point, 10 runs (cell with vacuum): from 13 min (250 atoms, 20 k-points) to 40 min (300 atoms, 18 k-points) on 32 vCPUs (Intel Xeon), summing to 4.3 h.", "r²SCAN single point with band energies (50 atoms, 16 k-points, bands at 1 k-point): 48 s on 16 vCPUs (Intel Xeon).", "HSE06 single point with band energies (50 atoms, 16 k-points, bands at 4 k-points): 2.1 min on 32 vCPUs (Intel Xeon).", "Together these used 187 vCPU-hours.", "These runs were for 11 cuts of its faces together."]}}